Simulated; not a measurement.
{"formula": "Cu8Zn", "space_group": "I4/mmm", "property": "Bader charges", "method": {"name": "r²SCAN, with Bader's analysis of the density", "program": "our DFT code", "known_error": "In our tests on over 100 crystals, our DFT code's and VASP's mean charges of an element differed by 0.01 e in the median, and by about 0.3 e at most, in perchlorates, where our DFT code's match a calculation with all the electrons."}, "notes": ["A Bader charge is not an oxidation state: in a salt it's usually smaller, and in an alloy it also counts how the atoms share the space.", "Our own script averages the atoms' charges, and gives any maximum of the density on a bond between two like atoms of a non-metal or metalloid to those atoms.", "Electrons between the atoms, as in an electride, count as an atom's unless the density has a maximum there."], "caution": "The crystal's structure or ground state is in some doubt; see the notes after the results.", "structure": {"cell": {"a": 7.625, "c": 3.606}, "sites": [["Cu", "8h", 0.3322, 0.3322, 0], ["Cu", "8i", 0.3348, 0, 0], ["Zn", "2a", 0, 0, 0]], "relaxed_in": "r²SCAN", "starting_structure": "a calculated one from the Alexandria database"}, "values": {"mean_charges_e": {"Cu": -0.03, "Zn": 0.24}, "mean_basin_volumes_Å3": {"Cu": 11.7, "Zn": 11.5}}, "ground_state": {"method": "r²SCAN", "program": "our DFT code", "energy_above_hull_meV_per_atom": 0, "magnetic_order": "none"}, "notes_on_the_results": {"notes": ["The remaining notes are on the crystal's structure and ground state.", "The crystal's relaxation moved far from the starting structure."]}, "run_times": {"this_property": ["Our DFT code, r²SCAN single point with Bader charges (9 atoms, 1,029 k-points): 56 s on 4 vCPUs (Intel Xeon)."]}}